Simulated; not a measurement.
{"formula": "Cu5O4(PO4)2", "space_group": "P-1", "property": "relaxed structure and formation energy", "method": {"name": "r²SCAN", "program": "dft", "known_error": "On oxides and halides in our tests, it missed measured formation enthalpies by 0.07 eV per atom and volumes by 1% on average. Its competing phases and elements may have used any of our builds. Put on one zero, their energies agreed within 0.13 meV per atom in nine of ten, but about one magnetic run in fifty ended in another state."}, "notes": ["A learned potential took the relaxation's first steps, and DFT finished it. No distortion of lower symmetry was looked for, except any that an order of spins or orbitals brings, so the crystal may be unstable against one.", "The hull is built from a list of measured and predicted phases of these elements, in the same method. Most of those were relaxed by a learned potential and then loosely by DFT, which in a few left the potential's cell as it was.", "In our tests the cohesive energies of 22 transition metals missed by 0.4 eV per atom on average, and a compound carries its elements' errors in proportion.", "A label such as Cu1 counts that element's sites, in the structure's order.", "The formation energy is relative to fcc Cu, black P (measured enthalpies usually start from red P or else from white P, which lies higher) and O₂ molecules.", "Its gap is called direct or indirect in the zone of the magnetic cell, which is twice as large as the crystal's primitive cell and folds its bands.", "r²SCAN can choose the wrong magnetic order, or give one to a crystal that really has none."], "caution": "Some of these results are doubtful; see the notes after them.", "structure": {"cell": {"a": 4.506, "b": 5.835, "c": 8.141, "alpha": 75.49, "beta": 85.38, "gamma": 85.5}, "sites": [["Cu", "1a", 0, 0, 0], ["Cu", "1b", 0, 0, 0.5], ["Cu", "1c", 0, 0.5, 0], ["Cu", "2i", 0.0576, 0.5439, 0.3286], ["P", "2i", 0.4947, 0.1676, 0.2329], ["O", "2i", 0.1192, 0.2843, 0.8652], ["O", "2i", 0.1569, 0.3174, 0.5198], ["O", "2i", 0.3007, 0.41, 0.1778], ["O", "2i", 0.276, 0.9737, 0.3005], ["O", "2i", 0.2891, 0.7979, 0.6428], ["O", "2i", 0.3436, 0.8476, 0.9374]], "relaxed_in": "r²SCAN", "before_relaxation": {"source": "a calculated one from the Alexandria database", "space_group": "P-1", "cell": {"a": 4.584, "b": 5.789, "c": 8.384, "alpha": 76.03, "beta": 90, "gamma": 84.62}, "sites": [["Cu", "1a", 0, 0, 0], ["Cu", "1b", 0, 0, 0.5], ["Cu", "1c", 0, 0.5, 0], ["Cu", "2i", 0.0587, 0.5423, 0.3301], ["P", "2i", 0.4998, 0.1523, 0.2284], ["O", "2i", 0.1233, 0.2844, 0.8745], ["O", "2i", 0.1374, 0.3027, 0.5248], ["O", "2i", 0.288, 0.4003, 0.1824], ["O", "2i", 0.3097, 0.9478, 0.2626], ["O", "2i", 0.3132, 0.8107, 0.628], ["O", "2i", 0.313, 0.8184, 0.929]]}}, "values": {"formation_energy_eV_per_atom": -1.215, "energy_above_hull_meV_per_atom": 92, "cohesive_energy_eV_per_atom": 4.39, "band_gap_eV": 0.45, "gap_is_direct": false, "least_direct_gap_eV": 0.5, "density_g_per_cm3": 4.6, "volume_Å3_per_atom": 10.85, "magnetic_order": "antiferromagnetic", "kind_of_order_is_decided_in_this_method": true, "net_moment_μB_per_formula_unit": 0.0, "dimensions_of_bonding": 3, "is_polar": false, "nearest_neighbours_Å": {"P–O": 1.52, "Cu–O": 1.82}, "neighbours": {"Cu1": "4 O (2 at 1.83 and 2 at 1.84 Å) [CuO₄ square]", "Cu2": "6 O (2 at 1.94, 2 at 1.99 and 2 at 2.08 Å) [CuO₆ octahedron, angles 85 to 95°]", "Cu3": "6 O (2 at 1.89, 2 at 2.01 and 2 at 2.57 Å)", "Cu4": "5 O (4 at 1.82 to 1.86 and 1 at 2.58 Å) [CuO₄ square, angles 84 to 98°; 1 more O at 2.72 Å]", "P": "4 O (1 at 1.52, 2 at 1.53 and 1 at 1.59 Å)", "O1": "3 Cu (1 at 1.84, 1 at 1.85 and 1 at 1.89 Å)", "O2": "3 Cu (1 at 1.82, 1 at 1.83 and 1 at 2.08 Å, the nearest two 96° apart)", "O3": "1 P at 1.59 Å and 2 Cu at 1.86 and 2.01 Å", "O4": "1 P at 1.53 Å and 1 Cu at 1.99 Å (P–O–Cu 118°)", "O5 and O6": "1 P at 1.52 to 1.53 Å and 2 Cu (1 at 1.83 to 1.94 and 1 at 2.57 to 2.58 Å)"}, "shortest_distances_of_other_pairs_Å": {"Cu–Cu": 2.72}, "lowest_mixture_of_other_formulas": [{"formula": "Cu3(PO4)2", "space_group": "P-1", "share_of_atoms": 0.684, "formation_energy_eV_per_atom": -1.667, "structure_is_from": "the Materials Project"}, {"formula": "Cu3O4", "space_group": "P2_1/c", "share_of_atoms": 0.246, "formation_energy_eV_per_atom": -0.668, "structure_is_by_analogy": true}, {"formula": "O2", "space_group": "C2/m", "share_of_atoms": 0.07, "formation_energy_eV_per_atom": -0.028, "structure_is_from": "the Materials Project"}], "energy_above_that_mixture_meV_per_atom": 92}, "measured": ["Measured on Cu5P2O12 (P21/c): volume 11.51 Å³/atom (diffraction)."], "notes_on_the_results": {"notes": ["Through its 4 to 6 O, each Cu shares edges with 2 to 4 Cu, and corners with 0 to 2 Cu (Cu–O–Cu 115 to 126°) and 2 to 4 P. Through its 4 O, P shares corners with 7 Cu.", "Another structure of this formula, one from the Materials Project in space group P2_1/c, lies 22 meV per atom above the crystal.", "Without a U, the gap in r²SCAN of a compound with moments on an open d shell can be several times too narrow."]}, "run_times": {"relaxation_and_ground_state": ["The learned potential PET-MAD, first guess at the structure, which DFT may not use (19 atoms): 15 s on 4 vCPUs (AMD EPYC).", "r²SCAN single point, 21 runs: from 4 s (19 atoms, 96 k-points, light settings) to 50 s (38 atoms, 48 k-points, spin-polarised, light settings) on 16 vCPUs, summing to 9.7 min.", "r²SCAN relaxation, 3 runs (spin-polarised): from 46 s (19 atoms, 96 k-points, 6 steps) to 1.9 min (19 atoms, 192 k-points, 12 steps) on 16 vCPUs (Intel Xeon), summing to 4.2 min.", "r²SCAN single point with band energies, 3 runs (38 atoms, 96 k-points, spin-polarised): from 91 s (bands at 15 k-points) to 3.4 min (bands at 149 k-points) on 16 vCPUs (Intel Xeon), summing to 6.8 min.", "Together these used 5.5 vCPU-hours."]}}